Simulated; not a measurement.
{"formula": "Bi2O3", "space_group": "P2_1/c", "property": "orbital make-up of the electronic states", "method": {"name": "r²SCAN, with Löwdin's projections of the states", "program": "our DFT code", "known_error": "In our tests on 61 crystals, our DFT code and VASP agreed within 0.05 eV on a centre and 1 point on a share nine times in ten, but another choice of orbitals often changes a share by 10 to 60% of itself, and typically moves a centre by 0.1 eV, or by 0.3 for an early metal's d and 0.7 for a metal's p."}, "notes": ["Our DFT code projects the states on free atoms' orbitals, made orthogonal by Löwdin's method, and our own script averages over energy, so counts and shares are approximate.", "A shell's centre is the mean energy of the middle 80% of its filled states, over all its element's atoms, and its marks are the means around their 10% and 90% points. Its count includes its share of the bonds, so a formally empty shell has one too.", "What a shell has below the lowest energy that is counted, as in the 2s bands of N, O and F, is left out, so its count can be short.", "Energies are from the valence-band top, and states are counted down to −12 eV, or −17 for Bi 6s. A shell may have gaps between its marks, so its centre is a mean and needn't be a level. Weight in a distant band can pull a mark far out, and the centre too.", "The shares of the highest filled and the lowest empty state are means over any states that are degenerate with them. Those within 0.3 eV can differ, since a flatter band nearby can outweigh that state.", "The rest of the states lies in shells that aren't named, such as most elements' outer s, or in no orbital, as between the atoms.", "These states are calculated without spin–orbit coupling, which would split Bi 6p.", "The remaining notes are on the crystal's structure and ground state.", "With spin–orbit coupling a gap in r²SCAN is usually too narrow, so it needn't be nearer the real one than the gap without."], "values": {"filled_shells": {"Bi 6s": {"electrons_per_atom": 1.7, "centre_eV": -8.34, "lower_mark_eV": -10.2, "upper_mark_eV": -0.9}, "Bi 6p": {"electrons_per_atom": 1.4, "centre_eV": -3.52, "lower_mark_eV": -5.1, "upper_mark_eV": -1.3}, "O 2p": {"electrons_per_atom": 5.0, "centre_eV": -2.5, "lower_mark_eV": -5.6, "upper_mark_eV": -0.7}}, "shares_within_0.3_eV_of_the_valence_band_top_percent": {"O 2p": 72, "Bi 6s": 18, "Bi 6p": 8, "the rest": 2}, "shares_within_0.3_eV_of_the_conduction_band_bottom_percent": {"Bi 6p": 64, "O 2p": 16, "Bi 6s": 5, "the rest": 15}, "shares_of_the_highest_filled_state_percent": {"O 2p": 72, "Bi 6s": 19, "Bi 6p": 8, "the rest": 1}, "shares_of_the_lowest_empty_state_percent": {"Bi 6p": 60, "O 2p": 17, "Bi 6s": 7, "the rest": 16}}, "structure": {"cell": {"a": 5.87, "b": 8.222, "c": 7.514, "beta": 112.94}, "sites": [["Bi", "4e", 0.0239, 0.1821, 0.3623], ["Bi", "4e", 0.4589, 0.5419, 0.723], ["O", "4e", 0.232, 0.5288, 0.9911], ["O", "4e", 0.2652, 0.5478, 0.3731], ["O", "4e", 0.277, 0.1963, 0.2084]], "relaxed_in": "r²SCAN", "starting_structure": "a measured one from the Crystallography Open Database"}, "ground_state": {"method": "r²SCAN", "program": "our DFT code", "energy_above_hull_meV_per_atom": 0, "magnetic_order": "none"}, "notes_on_the_results": {"notes": ["The remaining notes are on the crystal's structure and ground state.", "Without spin–orbit coupling, a wide gap in r²SCAN of an oxide of Bi is typically within about 10% of the measured edge of absorption."]}, "run_times": {"this_property": ["Our DFT code, r²SCAN single point with density of states (20 atoms, 60 k-points, 560-point k-mesh for the density of states): 22 s on 16 vCPUs (AMD EPYC)."]}}